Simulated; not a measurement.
{"formula": "TlGeIBr2", "space_group": "Cm", "property": "refractive index and optical absorption", "method": {"name": "r²SCAN+rVV10 by independent particles, moved to HSE06's gap, without excitons, local fields, phonons or spin–orbit coupling", "program": "dft", "known_error": "In our tests on 54 crystals with direct gaps over 1.2 eV, it missed the refractive index measured below the gap by 3% on average, while Abbe numbers were about a quarter too high, and absorption near the edge was often only half the measured."}, "notes": ["If p, d or f levels of Tl and I form a band edge, spin–orbit coupling mixes them, which can shrink the spread between polarisations.", "The onsets share the error of HSE06's gap. In our tests on 150 semiconductors to which it gave 1 to 4 eV, HSE06 missed the measured gap by 0.3 eV on average, and was up to about 1 eV too narrow in ionic ones.", "If this is a halide perovskite, its gap with the coupling is far too narrow: in our tests by 0.5 eV with germanium, and in static cubic cells by 1.1 to 2.1 with tin and 1.5 with lead.", "Coordinates of k are in the reciprocal axes of the conventional cell.", "The remaining notes are on the crystal's structure and ground state.", "The ground state's two gaps alone don't show whether spin–orbit coupling has inverted the bands.", "Without spin–orbit coupling, the gap in r²SCAN+rVV10 of a halide of Tl or Pb is typically about 10% too narrow."], "caution": "Some of these results are doubtful; see the notes after them.", "structure": {"cell": {"a": 7.905, "b": 7.651, "c": 5.966, "beta": 86.39}, "sites": [["Tl", "2a", 0, 0, 0], ["Ge", "2a", 0.4921, 0, 0.3863], ["I", "2a", 0.4623, 0, 0.8521], ["Br", "4b", 0.2094, 0.2547, 0.346]], "relaxed_in": "r²SCAN+rVV10", "starting_structure": "a calculated one, made by putting other elements into a structure from the Materials Project or the Crystallography Open Database and relaxing it with the learned potential PET-OMat"}, "values": {"refractive_index_at_long_wavelengths": 2.6, "electronic_permittivity": 6.78, "refractive_index_at_589_nm": 2.94, "refractive_index_at_589_nm_by_polarisation": {"at 3° from a": 2.79, "along b": 2.8, "nearly perpendicular to the ab plane": 3.24}, "birefringence_at_long_wavelengths": 0.305, "birefringence_at_589_nm": 0.451, "abbe_number": null, "onset_of_direct_absorption_at_1_per_μm_eV": 1.13, "onset_above_band_gap_eV": 0.05, "onset_of_direct_absorption_at_10_per_μm_eV": 2.13, "direct_absorption_at_589_nm_per_μm": 9.7, "efficiency_of_an_ideal_solar_cell_0.5_μm_thick_by_direct_absorption_percent": 30.2}, "ground_state": {"method": "r²SCAN+rVV10", "program": "dft", "energy_above_hull_meV_per_atom": 50, "magnetic_order": "none"}, "notes_on_the_results": {"notes": ["Every transition is moved up by 0.28 eV, which makes the least direct gap 1.08 eV, as in HSE06. That is also its band gap.", "The transition across r²SCAN+rVV10's least direct gap, at the zone-boundary point k = (1, 0, 0.5), is allowed: its Kane energy 2|p|²/m is 3.69 eV, as a mean over polarisations.", "Some polarisation reaches 1 per μm at 1.09 eV, and at 1.44 eV all of them do, a spread of 0.35 eV. The first polarisation lies at 22° from c and the last along b, 90° apart.", "Up to 8 eV, the mean ε₂, smoothed by 0.1 eV, has peaks of 5.3 at 3.3 eV and 7.8 at 5.7 eV.", "Light of 589 nm lies above the direct gap, so the index there is the real part of a complex one, which we haven't tested and which can change fast with the wavelength. The mean index doesn't rise from 656 nm to 486, where it is 2.90 and 2.88, so it has no Abbe number.", "Sunlight (AM1.5G) offers 44.5 mA/cm² above the band gap of 1.08 eV, of which a film 500 nm thick on a mirror, with no reflection at its front, absorbs 41.6. With only the radiative loss of a perfect absorber with that gap, a film's efficiency would be 30.2%.", "Spin–orbit coupling, which is left out, narrows the least direct gap by 0.06 eV, and may move the onsets by as much.", "The remaining notes are on the crystal's structure and ground state.", "The crystal's relaxation moved far from the starting structure.", "The crystal's strongest bonds, judged by their lengths, formed layers before its relaxation, and now form a three-dimensional network."]}, "run_times": {"this_property": ["HSE06 single point with band energies (5 atoms, 108 k-points, bands at 3 k-points): 26 s on 16 vCPUs (Intel Xeon).", "r²SCAN+rVV10 single point with independent-particle optics (5 atoms, 96 k-points, 48-point k-mesh for the optics, 61 bands, k·p interpolation between the k-points): 54 s on 4 vCPUs (Intel Xeon).", "r²SCAN+rVV10 single point with independent-particle optics (5 atoms, 96 k-points, 1 k-point for the optics, 10 empty bands): 42 s on 4 vCPUs (Intel Xeon).", "Together these used 13 vCPU-minutes."]}}